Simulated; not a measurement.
{"formula": "Na3Y2US6", "space_group": "C2/m", "property": "refractive index and optical absorption", "method": {"name": "r²SCAN by independent particles, moved to HSE06's gap, without excitons, local fields, phonons or spin–orbit coupling", "program": "dft", "known_error": "We have no test on magnets, and in our tests on 54 other crystals with direct gaps over 1.2 eV, it missed the refractive index measured below the gap by 3% on average."}, "notes": ["Spin–orbit coupling, which is left out, splits a partly filled f shell, and may change the gap and this spectrum markedly.", "The onsets share the error of HSE06's gap. We have no test on such magnets, and in our tests on four magnetic dioxides of actinides HSE06 missed the measured gap by 0.3 eV on average.", "The remaining notes are on the crystal's structure and ground state.", "A partly filled 5f shell has several states in r²SCAN, and a calculation can end in one that is up to 0.1 eV per atom above the lowest, with another gap and another ranking of the magnetic orders.", "The ground state's moments on uranium are the spins alone, without the orbital moments that spin–orbit coupling brings. The real moments on uranium, and their order, may be quite different, or they may vanish.", "r²SCAN puts the filled 5f levels of uranium too high and the empty ones too low, so the real gap may be much wider than r²SCAN's.", "With spin–orbit coupling a gap in r²SCAN is usually too narrow, so it needn't be nearer the real one than the gap without.", "r²SCAN can choose the wrong magnetic order, or give one to a crystal that really has none."], "caution": "Some of these results are doubtful; see the notes after them.", "values": {"refractive_index_at_long_wavelengths": 2.42, "electronic_permittivity": 5.84, "refractive_index_at_589_nm": 2.03, "refractive_index_at_589_nm_by_polarisation": {"at 32° from b": 1.93, "at 32° from a": 2.02, "nearly perpendicular to the ab plane": 2.13}, "birefringence_at_long_wavelengths": 0.353, "birefringence_at_589_nm": 0.199, "abbe_number": null, "onset_of_direct_absorption_at_1_per_μm_eV": 1.2, "onset_above_band_gap_eV": 0.01, "onset_of_direct_absorption_at_10_per_μm_eV": 1.59, "direct_absorption_at_589_nm_per_μm": 4.7, "efficiency_of_an_ideal_solar_cell_0.5_μm_thick_by_direct_absorption_percent": 32.2}, "structure": {"cell": {"a": 6.962, "b": 12.059, "c": 7.028, "beta": 109.28}, "sites": [["Na", "2a", 0, 0, 0], ["Na", "4g", 0, 0.3329, 0], ["Y", "4h", 0, 0.1667, 0.5], ["U", "2d", 0, 0.5, 0.5], ["S", "4i", 0.2368, 0, 0.7312], ["S", "8j", 0.2469, 0.3299, 0.7302]], "relaxed_in": "r²SCAN", "starting_structure": "a calculated one from the Alexandria database"}, "ground_state": {"method": "r²SCAN", "program": "dft", "energy_above_hull_meV_per_atom": 8, "magnetic_order": "antiferromagnetic"}, "notes_on_the_results": {"notes": ["Every transition is moved up by 0.81 eV, which makes the least direct gap 1.20 eV, as in HSE06. That is also its band gap, to within 0.02 eV.", "The transition across r²SCAN's least direct gap is weak: its Kane energy 2|p|²/m is 0.05 eV, as a mean over polarisations. That is summed over the 2 transitions within about 0.03 eV of the lowest. No transition at that point up to 3.0 eV higher has a mean Kane energy of 1 eV.", "Up to 8 eV, the mean ε₂, smoothed by 0.1 eV, has peaks of 3.2 at 1.4 eV, 6.5 at 4.9 eV and 8.4 at 7.7 eV.", "Light of 589 nm lies above the direct gap, so the index there is the real part of a complex one, which we haven't tested and which can change fast with the wavelength. The mean index rises by 0.2155 from 656 to 486 nm, for an Abbe number of 4.8, which doesn't count, since the crystal absorbs at or near those wavelengths.", "Sunlight (AM1.5G) offers 40.3 mA/cm² above the band gap of 1.19 eV, of which a film 500 nm thick on a mirror, with no reflection at its front, absorbs 38.9. With only the radiative loss of a perfect absorber with that gap, a film's efficiency would be 32.2%. That is as uncertain as the absorption near the edge.", "The shift exceeds the gap that it corrects, so the strength of the absorption near the edge is uncertain. Where that absorption is strong, the index is uncertain too, even at long wavelengths. In a magnet one shift for all transitions is crude, and those within an ion's own shell, which colour many such crystals, are missing. With uranium, spin–orbit coupling could lower the edge by anything from almost nothing to about 1.2 eV, and no value from this spectrum is corrected for that. If p, d or f levels of uranium form a band edge, spin–orbit coupling mixes them, which can brighten a weak or forbidden transition, though not one that parity forbids. r²SCAN misplaces the f levels of uranium, so the transitions from or to them are unreliable."]}, "run_times": {"this_property": ["HSE06 single point with band energies, 2 runs (24 atoms, 18 k-points, bands at 7 k-points, spin-polarised): 38 to 40 min each on 32 vCPUs (Intel Xeon).", "PBEsol+U single point, 2 runs (24 atoms, 6 k-points, spin-polarised): 16 s to 7.5 min each on 4 vCPUs (Intel Xeon).", "PBEsol+U search for the lowest filling of the orbitals (24 atoms, 6 k-points, spin-polarised, light settings): 7.0 min on 4 vCPUs (Intel Xeon).", "r²SCAN single point with independent-particle optics, with its SCF unconverged, 2 runs (24 atoms, 90 k-points, 147 empty bands, spin-polarised): 6.4 to 11 min each on 16 vCPUs (Intel Xeon).", "r²SCAN single point with independent-particle optics (24 atoms, 90 k-points, 147 empty bands, k·p interpolation between the k-points, spin-polarised): 29 min on 32 vCPUs (AMD EPYC).", "r²SCAN single point with independent-particle optics (24 atoms, 90 k-points, 1 k-point for the optics, 74 empty bands, spin-polarised): 12 min on 16 vCPUs (AMD EPYC).", "Together these used 67 vCPU-hours."]}}